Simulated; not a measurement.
{"formula": "La2Rh3AuSn4", "space_group": "P-4m2", "property": "Bader charges", "method": {"name": "r²SCAN, with Bader's analysis of the density", "program": "our DFT code", "known_error": "In our tests on over 100 crystals, our DFT code's and VASP's mean charges of an element differed by 0.01 e in the median, and by about 0.3 e at most, in perchlorates, where our DFT code's match a calculation with all the electrons."}, "notes": ["Sites are numbered by element in the order of the structure's list, and are given only where an element's atoms differ by 0.05 e or more.", "A Bader charge is not an oxidation state: in a salt it's usually smaller, and in an alloy it also counts how the atoms share the space.", "Our own script averages the atoms' charges, and gives any maximum of the density on a bond between two like atoms of a non-metal or metalloid to those atoms.", "Electrons between the atoms, as in an electride, count as an atom's unless the density has a maximum there.", "The values leave out spin–orbit coupling."], "values": {"mean_charges_e": {"La": 1.6, "Rh": -1.05, "Au": -0.95, "Sn": 0.22}, "charges_of_unlike_sites_e": {"Rh1": -0.8, "Rh2": -1.17}, "mean_basin_volumes_Å3": {"La": 23.1, "Rh": 22.9, "Au": 24.4, "Sn": 21.3}}, "structure": {"cell": {"a": 4.608, "c": 10.581}, "sites": [["La", "2g", 0, 0.5, 0.2499], ["Rh", "1a", 0, 0, 0], ["Rh", "2g", 0, 0.5, 0.624], ["Au", "1b", 0.5, 0.5, 0], ["Sn", "1c", 0.5, 0.5, 0.5], ["Sn", "1d", 0, 0, 0.5], ["Sn", "2g", 0, 0.5, 0.8664]], "relaxed_in": "r²SCAN", "starting_structure": "a calculated one from the Alexandria database"}, "ground_state": {"method": "r²SCAN", "program": "our DFT code", "energy_above_hull_meV_per_atom": 33, "magnetic_order": "none"}, "run_times": {"this_property": ["Our DFT code, r²SCAN single point with Bader charges (10 atoms, 384 k-points): 57 s on 4 vCPUs (AMD EPYC)."]}}